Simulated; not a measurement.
{"material": "amorphous SiO₂/largely crystalline HfO₂ with an oxide layer of Mo, at 3.6×10¹⁴ cations/cm²", "family": "thinner and thicker dipole layers between amorphous silica and largely crystalline hafnia", "design": {"dopant": "Mo", "codopant": null, "share": 50, "cations": 4}, "added_cations_1e14_per_cm2": {"Mo": 3.63}, "method": "Learned potentials made this structure. NEP89 quenched the two films, and PET-MAD relaxed them, and then, with every mass set to 25 u, melted the middle of the stack at 5000 K, held it at 3200 K for 4.5 ps, cooled it to 1400 K in 9 ps and then to 100 K, and relaxed it. r²SCAN at 500 eV (PAW, Γ point, dipole correction) then relaxed it for up to 12 steps, towards 0.12 eV/Å. Atoms tagged 0 stayed where the potentials put them, and those tagged 2 moved as one body. The undoped stacks' and crystalline oxides' values were calculated beforehand in the DFT code, with the same PAW files. A threshold shift is the vacuum step of a blank, which is the same stack with a layer of HfO₂, less this stack's. The blank's layer has as many cations as this one. What HSE06 adds to the blank is taken from a blank with eight. No cell was tested for whether bonds still join the silica to the hafnia.", "check_against_measurements": "At this dose the method failed its check. With La, Al and Y, mean shifts from the blank were 0.165 V off, where predicting no shift gives 0.166, though the three came out in the measured order. From the stack with no layer, which wasn't the check's zero, they were 0.05 V off. The measured values were interpolated or scaled from other doses, and the other elements and quantities are unchecked at this one. No measured shift was compared for Mo.", "limits": "There is no silicon channel, gate metal or fixed charge, and the layer was put at the interface by hand. The potentials have no explicit long-range electrostatics. PET-MAD's energies favour large dipoles more than r²SCAN's do, so it probably exaggerates differences between layers. The slab's free faces can set its gap. The melt's height is fixed by an assumed volume for each oxide, which the added thickness mostly repeats.", "note": "This is one small glass. Its step scatters from glass to glass by 0.6 to 1.2 V, depending on the layer, so only the mean of many is a prediction. A state's shares are as the DFT code divides it among the atoms, and another division would give other shares.", "zero_of_the_shifts": "The blank only adds HfO₂ to HfO₂, which should shift nothing, yet its vacuum step lies 0.21 ± 0.05 V from that of the stack with no layer, for an unknown cause. So the zero of these shifts is unsure by about that much, and those from the blank were mostly more negative than the measured ones. This layer's mean shift is negative from the blank and positive from the stack with no layer, so the calculation doesn't show which way it moves a threshold.", "r2SCAN": {"vacuum_step_hafnia_less_silica_eV": -1.62, "slab_gap_eV": 2.958, "highest_filled_state_shares": {"Si": 0.0, "O": 0.96, "Hf": 0.03, "Mo": 0.01}, "lowest_empty_state_shares": {"Si": 0.03, "O": 0.36, "Hf": 0.0, "Mo": 0.61}, "threshold_shift_V": 0.299, "largest_force_left_eV_per_angstrom": 0.308, "dopants": {"Mo": {"effective_coordination_number": 4.2, "oxygen_bond_angstrom": 1.802, "share_of_its_oxygens_on_Si": 0.22, "share_of_its_oxygens_on_Hf": 0.72}}, "Si_O_Si_bridges": 43, "oxygens_on_one_Si": 10, "O_O_bonds": 0}, "structure_from_the_learned_potentials": {"cell_angstrom": [10.5, 10.5, 29.0], "elements": "Si Si O O O O Si Si O Si Si Si O O Si O O O O O Si Si Si O Si Si O O Si Si O Si O O O O O Si Si O O O O O O O O O O O Si O Si O O O Si O O O Si O O O O O O O O Si Si O O O O O Hf Hf Hf O O O Hf O O O O O Hf O Hf O Hf O O O O Hf O O Hf O Hf Hf Hf O O Hf Hf O Hf O O O O O Hf O O O O O Hf Hf Hf O Hf O Hf O O O O O O Hf O O O O O Hf O Hf O Mo Mo O Mo O O Mo O O O O O O O O", "tags": "1110111010001000001010101001111100010000111001100100101001011110011001011121111112121222212121211222122211121122221211122121211222111122222211211111111111111111", "positions_angstrom": [[2.524, 9.543, 9.878], [8.135, 1.038, 9.307], [2.159, 5.812, 9.776], [2.651, 1.291, 7.358], [2.864, 8.794, 13.753], [10.168, 9.428, 11.747], [2.062, 7.687, 14.596], [8.625, 1.405, 6.249], [7.82, 8.181, 10.33], [2.862, 2.906, 7.289], [1.826, 6.92, 8.642], [10.411, 3.842, 6.199], [5.377, 5.342, 13.353], [6.499, 3.457, 7.522], [7.624, 4.631, 7.566], [4.256, 3.054, 6.367], [7.015, 5.874, 6.742], [8.949, 10.359, 5.826], [6.044, 0.627, 17.728], [7.37, 8.236, 5.701], [0.092, 0.373, 11.105], [3.783, 0.12, 7.396], [2.746, 4.334, 10.146], [3.461, 9.398, 6.365], [6.025, 6.9, 13.343], [7.291, 8.768, 8.907], [8.755, 1.414, 7.892], [8.468, 8.943, 13.501], [0.252, 3.378, 11.857], [7.93, 3.923, 10.426], [0.005, 1.763, 11.957], [5.2, 1.226, 13.628], [2.096, 7.242, 5.496], [6.136, 8.044, 8.017], [7.091, 1.838, 5.763], [2.822, 3.746, 14.771], [9.135, 4.276, 7.112], [0.604, 6.722, 5.983], [6.324, 7.329, 6.553], [3.176, 3.6, 8.747], [0.639, 4.11, 13.284], [1.555, 0.253, 10.382], [7.583, 2.372, 10.027], [7.843, 4.937, 9.13], [9.776, 2.42, 5.617], [5.092, 7.989, 12.574], [1.542, 8.396, 9.256], [1.421, 3.504, 6.782], [3.222, 7.095, 7.818], [9.375, 3.988, 11.19], [3.409, 7.758, 6.34], [8.639, 8.682, 7.948], [5.332, 4.158, 12.162], [4.869, 7.239, 5.832], [3.246, 8.9, 11.145], [10.0, 7.893, 5.718], [8.78, 8.806, 6.299], [8.509, 4.155, 18.6], [7.026, 10.352, 9.155], [6.708, 4.372, 11.372], [1.595, 4.833, 14.433], [4.336, 0.181, 12.723], [0.745, 5.391, 15.733], [5.224, 0.85, 7.171], [3.758, 9.966, 8.857], [1.521, 3.563, 10.859], [4.031, 4.348, 11.184], [0.204, 5.249, 5.362], [0.657, 6.54, 7.6], [3.916, 9.101, 12.577], [5.748, 2.313, 6.65], [9.417, 0.476, 10.036], [6.527, 7.251, 18.032], [8.609, 1.656, 18.464], [7.863, 2.473, 23.632], [0.593, 7.69, 17.764], [4.675, 3.861, 15.979], [10.31, 4.467, 19.48], [5.096, 7.525, 19.463], [0.792, 0.572, 18.018], [9.972, 6.805, 11.871], [2.613, 5.978, 23.626], [10.097, 7.898, 19.592], [10.304, 2.476, 23.575], [1.602, 1.219, 13.792], [7.865, 5.972, 23.627], [2.606, 9.477, 23.63], [10.258, 7.728, 21.618], [9.009, 7.725, 23.205], [3.251, 0.398, 18.583], [6.422, 9.473, 22.105], [1.002, 9.432, 19.932], [9.01, 0.722, 23.207], [0.848, 6.121, 20.015], [7.535, 4.22, 21.815], [4.354, 1.814, 14.949], [2.581, 10.498, 16.034], [3.756, 0.724, 23.205], [5.008, 0.723, 21.62], [7.538, 0.72, 21.819], [4.875, 4.074, 19.506], [5.009, 7.722, 21.618], [3.756, 7.726, 23.202], [3.759, 4.225, 23.207], [2.107, 9.446, 17.719], [5.708, 9.452, 19.939], [8.874, 6.392, 19.148], [1.173, 5.978, 22.099], [7.382, 9.234, 15.032], [8.66, 8.452, 16.311], [6.423, 5.972, 22.104], [7.536, 7.724, 21.817], [5.008, 4.223, 21.622], [10.26, 0.724, 21.619], [8.887, 9.445, 19.483], [10.305, 5.977, 23.572], [2.483, 6.186, 17.71], [2.472, 7.809, 16.187], [6.388, 0.36, 14.236], [2.286, 7.728, 21.811], [2.288, 0.727, 21.814], [3.354, 8.07, 18.543], [6.422, 2.47, 22.105], [10.031, 7.109, 16.098], [1.17, 9.477, 22.1], [0.6, 2.503, 19.887], [4.945, 0.816, 19.536], [10.3, 9.477, 23.574], [1.173, 2.476, 22.102], [2.611, 2.477, 23.631], [2.329, 6.213, 13.918], [8.333, 5.798, 16.448], [5.986, 4.608, 17.746], [6.139, 2.448, 19.931], [5.047, 9.473, 23.573], [9.01, 4.221, 23.202], [5.053, 2.473, 23.579], [5.055, 5.977, 23.578], [7.858, 9.473, 23.638], [2.287, 4.226, 21.815], [3.809, 5.534, 16.466], [10.003, 0.548, 19.51], [10.259, 4.222, 21.617], [2.109, 2.293, 18.409], [0.452, 7.96, 14.604], [7.494, 5.659, 17.989], [2.42, 1.598, 15.194], [6.283, 7.561, 14.798], [7.423, 1.546, 17.108], [7.445, 6.842, 12.549], [5.399, 2.662, 12.84], [8.84, 8.029, 11.918], [8.264, 0.522, 16.003], [6.207, 5.802, 20.035], [3.755, 5.751, 19.235], [6.704, 2.878, 16.144], [3.51, 2.573, 19.906], [1.423, 4.346, 18.238], [1.368, 2.362, 16.393], [3.931, 2.978, 17.507]]}, "structure_after_r2SCAN": {"cell_angstrom": [10.5, 10.5, 29.0], "elements": "Si Si O O O O Si Si O Si Si Si O O Si O O O O O Si Si Si O Si Si O O Si Si O Si O O O O O Si Si O O O O O O O O O O O Si O Si O O O Si O O O Si O O O O O O O O Si Si O O O O O Hf Hf Hf O O O Hf O O O O O Hf O Hf O Hf O O O O Hf O O Hf O Hf Hf Hf O O Hf Hf O Hf O O O O O Hf O O O O O Hf Hf Hf O Hf O Hf O O O O O O Hf O O O O O Hf O Hf O Mo Mo O Mo O O Mo O O O O O O O O", "tags": "1110111010001000001010101001111100010000111001100100101001011110011001011121111112121222212121211222122211121122221211122121211222111122222211211111111111111111", "positions_angstrom": [[2.524, 9.515, 9.85], [8.155, 1.002, 9.299], [2.13, 5.801, 9.772], [2.651, 1.291, 7.358], [2.608, 8.435, 13.586], [10.208, 9.282, 11.665], [1.663, 7.336, 14.286], [8.625, 1.405, 6.249], [7.775, 8.161, 10.33], [2.862, 2.906, 7.289], [1.826, 6.92, 8.642], [10.411, 3.842, 6.199], [5.365, 5.27, 13.329], [6.499, 3.457, 7.522], [7.624, 4.631, 7.566], [4.256, 3.054, 6.367], [7.015, 5.874, 6.742], [8.949, 10.359, 5.826], [5.711, 0.414, 17.742], [7.37, 8.236, 5.701], [0.08, 0.253, 11.056], [3.783, 0.12, 7.396], [2.682, 4.312, 10.142], [3.461, 9.398, 6.365], [6.028, 6.815, 13.312], [7.291, 8.768, 8.907], [8.755, 1.414, 7.892], [8.362, 9.004, 13.303], [0.156, 3.258, 11.791], [7.871, 3.882, 10.401], [-0.069, 1.652, 11.871], [5.061, 1.11, 13.625], [2.096, 7.242, 5.496], [6.136, 8.044, 8.017], [7.091, 1.838, 5.763], [2.613, 3.406, 14.748], [9.135, 4.276, 7.112], [0.604, 6.722, 5.983], [6.324, 7.329, 6.553], [3.176, 3.6, 8.747], [0.445, 3.858, 13.282], [1.568, 0.216, 10.38], [7.585, 2.325, 10.008], [7.843, 4.937, 9.13], [9.776, 2.42, 5.617], [5.015, 7.851, 12.57], [1.521, 8.401, 9.216], [1.421, 3.504, 6.782], [3.222, 7.095, 7.818], [9.298, 3.925, 11.174], [3.409, 7.758, 6.34], [8.639, 8.682, 7.948], [5.241, 4.077, 12.161], [4.869, 7.239, 5.832], [3.254, 8.803, 11.073], [10.0, 7.893, 5.718], [8.78, 8.806, 6.299], [8.1, 4.14, 18.568], [7.026, 10.352, 9.155], [6.608, 4.241, 11.337], [1.426, 4.508, 14.414], [4.161, -0.033, 12.866], [0.585, 5.043, 15.736], [5.224, 0.85, 7.171], [3.758, 9.966, 8.857], [1.438, 3.534, 10.828], [3.94, 4.314, 11.202], [0.204, 5.249, 5.362], [0.657, 6.54, 7.6], [3.786, 8.897, 12.569], [5.748, 2.313, 6.65], [9.423, 0.343, 9.967], [5.706, 6.913, 17.812], [8.331, 1.592, 18.568], [7.235, 2.033, 23.589], [0.109, 7.154, 17.761], [4.364, 3.616, 16.031], [9.832, 3.861, 19.424], [4.442, 7.11, 19.394], [0.354, 0.144, 17.907], [9.922, 6.648, 11.536], [1.985, 5.538, 23.583], [9.576, 7.52, 19.51], [9.677, 2.036, 23.532], [1.5, 0.912, 13.649], [7.237, 5.532, 23.584], [1.978, 9.037, 23.587], [9.63, 7.289, 21.576], [8.382, 7.285, 23.162], [2.845, -0.032, 18.418], [5.795, 9.033, 22.062], [0.448, 9.026, 19.92], [8.382, 0.282, 23.164], [0.049, 5.62, 19.953], [6.908, 3.78, 21.773], [4.186, 1.555, 14.981], [2.355, 10.095, 15.887], [3.129, 0.284, 23.162], [4.381, 0.283, 21.578], [6.91, 0.281, 21.776], [4.396, 3.708, 19.42], [4.381, 7.282, 21.575], [3.129, 7.286, 23.159], [3.131, 3.785, 23.164], [1.652, 9.074, 17.51], [5.123, 9.016, 19.885], [7.892, 6.54, 19.129], [0.545, 5.538, 22.056], [7.37, 9.23, 14.877], [8.745, 8.423, 16.068], [5.795, 5.532, 22.061], [6.909, 7.284, 21.774], [4.381, 3.784, 21.579], [9.632, 0.284, 21.576], [8.41, 9.129, 19.299], [9.678, 5.537, 23.529], [1.924, 5.721, 17.567], [1.659, 7.514, 15.95], [6.363, 0.362, 14.121], [1.659, 7.288, 21.768], [1.66, 0.288, 21.771], [2.766, 7.618, 18.354], [5.794, 2.03, 22.062], [9.791, 6.839, 15.874], [0.542, 9.038, 22.057], [0.234, 1.988, 19.881], [4.468, 0.413, 19.476], [9.673, 9.038, 23.532], [0.546, 2.037, 22.059], [1.984, 2.037, 23.588], [2.165, 5.847, 13.821], [7.965, 5.785, 16.428], [5.565, 4.314, 17.715], [5.637, 2.064, 19.909], [4.42, 9.033, 23.53], [8.382, 3.782, 23.16], [4.426, 2.033, 23.536], [4.428, 5.537, 23.535], [7.23, 9.034, 23.595], [1.66, 3.786, 21.773], [3.405, 5.287, 16.398], [9.568, 0.152, 19.437], [9.632, 3.782, 21.574], [1.706, 1.862, 18.337], [0.033, 7.383, 14.078], [6.99, 5.598, 17.905], [2.251, 1.226, 15.104], [6.288, 7.54, 14.738], [7.094, 1.388, 17.213], [7.465, 6.743, 12.532], [5.183, 2.576, 12.86], [8.859, 7.903, 11.827], [8.014, 0.399, 16.147], [5.579, 5.448, 19.985], [3.142, 5.305, 19.177], [6.432, 2.653, 16.164], [3.06, 2.104, 19.826], [0.955, 3.864, 18.195], [1.116, 1.925, 16.266], [3.536, 2.696, 17.505]]}, "run_times": ["melt and quench of 2 cells with the learned potential PET-MAD, 64 runs (160 atoms): 2,015 to 5,347 s each on 4 vCPUs (AMD EPYC, Intel Xeon).", "r²SCAN relaxation, 128 runs (160 atoms): 120 to 696 s each on 16 vCPUs (AMD EPYC, Intel Xeon).", "HSE06 single point, 4 runs (160 atoms): 704 to 788 s each on 16 vCPUs (AMD EPYC, Intel Xeon)."]}